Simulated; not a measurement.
{"formula": "HoCuGe", "space_group": "P6_3/mmc", "property": "plasma frequency and Fermi velocity", "method": {"name": "r²SCAN", "program": "Our DFT code and BoltzTraP2 26.3.1", "known_error": "In our tests on 28 metals, its plasma frequencies missed the measured ones by 13% in the median and were mostly too high, most of all in the magnets Fe and FeSn, at 1.7 and 2.6 times the measured."}, "notes": ["BoltzTraP2 interpolated the bands from 364 irreducible k-points. The sums over the Fermi surface are at 300 K, without spin–orbit coupling. The plasma frequency is Drude's, unscreened. All electrons are taken to have one mean free path λ, which isn't calculated. Correlations that make electrons heavier are left out.", "The remaining notes are on the crystal's structure and ground state.", "Ho is calculated as trivalent, with its 4f electrons held in the core, so their moment and levels are left out. Its PAW file is pslibrary's, regenerated with an added f projector that was set by agreement with VASP."], "values": {"plasma_frequency_eV": 2.85, "rms_fermi_velocity_1e5_m_per_s": 4.64, "resistivity_times_mean_free_path_1e-16_ohm_m2": 34.4, "lowest_plasma_frequency_eV": 1.83, "highest_plasma_frequency_eV": 3.25, "resistivity_times_mean_free_path_along_best_axis_1e-16_ohm_m2": 26.6, "resistivity_times_mean_free_path_along_worst_axis_1e-16_ohm_m2": 81.6}, "structure": {"cell": {"a": 4.169, "c": 7.443}, "sites": [["Ho", "2a", 0, 0, 0], ["Cu", "2c", "1/3", "2/3", 0.25], ["Ge", "2d", "1/3", "2/3", 0.75]], "relaxed_in": "r²SCAN", "starting_structure": "a calculated one from the Materials Project"}, "ground_state": {"method": "r²SCAN", "program": "our DFT code", "energy_above_hull_meV_per_atom": 0, "magnetic_order_without_4f_moments": "none"}, "notes_on_the_results": {"notes": ["The plasma frequency is 3.25 eV in the ab plane and 1.83 along c, with a root mean square of 2.85. On their own k-mesh, these sums have 0.27 states per eV and atom at the Fermi level.", "The resistivity times λ is 26.6 × 10⁻¹⁶ Ω m² in the ab plane and 81.6 along c, with a harmonic mean of 34.4."]}, "run_times": {"this_property": ["Our DFT code, r²SCAN single point with band energies, 2 runs (6 atoms, 600 k-points): 12 s (bands at 64 k-points) and 16 s (bands at 150 k-points) on 4 vCPUs (AMD EPYC).", "Our DFT code, r²SCAN single point with band energies, 3 runs (6 atoms, 600 k-points): from 9 s to 12 s (both of those: bands at 320 k-points) on 16 vCPUs (AMD EPYC), summing to 32 s.", "BoltzTraP2, band interpolation and Boltzmann transport, 3 runs (6 atoms, 6 bands): from 6 s (64 irreducible k-points) to 7 s (364 irreducible k-points) on 4 vCPUs, summing to 20 s.", "Together these used 12 vCPU-minutes."]}}